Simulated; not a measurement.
{"step": "Ge–H + HCl → Ge–Cl + H₂", "site": "a dangling bond on Ge, backed by three O", "place": "3.7 Å into the amorphous GeO₂ from interface 2, Ge(001) under GeO₂", "stack": "GeO₂ on Ge(001)", "series": ["a molecule that takes the H off one passivated site (at H104, a dangling bond on Ge, backed by three O) in a stack of GeO₂ on Ge(001), by the molecule", "the step X–H + HCl → X–Cl + H₂ (X is the site's own atom), at the dangling bonds in a stack of GeO₂ on Ge(001)"], "model": "The clean cell has 193 atoms and is 11.4 × 11.4 Å in the plane. It repeats 18 Å of Ge and 11 Å of amorphous GeO₂, with no vacuum. In the plane the Ge has r²SCAN's lattice constant (a = 5.677 Å). The film is one small, fully bonded network of about 3.6 g/cm³, which stands in for the glass. The channel's atoms with one, two and three bonds to O number 4, 4 and 0 at interface 1, and 1, 4 and 3 at interface 2. The cell is one of 48 networks that were annealed by switching bonds under a model of springs, with six H atoms on chosen sorts of site. The learned potential PET-MAD relaxed the lowest, and r²SCAN chose among eight for a low energy, a clean gap, a small field in the channel and a usual density. The cell was aged until 47 anneals and pushes with PET-MAD proposed nothing that r²SCAN put 0.01 eV lower. r²SCAN then relaxed its atoms and its period. A real interface has many local structures, and this is only one.", "method": "Plane-wave PAW DFT in our DFT code, with waves that fade out about a cutoff of 510 eV and end at 561, the one k-point (¼, ¼, ¼) and 0.01 eV of Gaussian smearing. A model of springs sketched routes for this step, with its possible partners and the sides from which they meet. A learned potential followed those, and proposed 2 routes. The meta-GGA r²SCAN took a single point at each one's top, and relaxed the ends of each, with all atoms free in a fixed lattice. It ran a climbing-image nudged elastic band of five inner images on 2 of them, and the one with about the lowest top is given, with a preference for the named bonds and for low ends. The screened hybrid HSE06 then relaxed that route's ends and band again. The values in the double range-separated hybrid HISS are single points on HSE06's structures. The values in r²SCAN+rVV10 and the GGA RPBE are single points on r²SCAN's structures. The periodic images of each stage's fitted dipole are removed by this study's own model of layered dielectrics. Every functional's start, top and end were solved with a search for lower electronic states. This is one step at one site of one model, and another mechanism can be lower. The energies have no vibrations, tunnelling or temperature.", "known_errors": "Against 10 measured activation energies of H₂'s reaction with dangling bonds and of the H's loss, with zero-point terms, HSE06 was 0.35 eV off on average (16% of their size). That missed our marks, but beat predicting no change between like cases. The others' mean misses were: HISS 0.36 eV (17%), r²SCAN 0.39 eV (18%). At the Si and Ge of a channel, its barriers counted from H₂ in the gas were on average 0.33 eV too low (21%), and its energies to free an H atom 0.48 eV too high (18%). Some of the measured barriers count from H₂ dissolved in the oxide, which could move that first error by 0.1 eV (6%) either way. Those are all in Si, SiGe, SiC or SiO₂, and no other material's, passivant's or step's energy was checked. In 162 cases drawn at random, a wider search from another seed found a top over 0.1 eV lower in r²SCAN for 11, by up to 1.05 eV (65% of its barrier). In 124 cases, VASP's r²SCAN barrier on the same structures differed by 0.01 eV on average (0.9%). A site alone was relaxed once from the clean stack's structure, with no search for lower forms. ", "notes": ["In r²SCAN the program warned that an end may lie above its minimum, which would make the barrier from it too low.", "In r²SCAN another route's start, with the reactants placed otherwise, lies 0.06 eV under this one's, so the barrier from there is that much higher."], "conventions": "The reaction energy is the end's less the start's. Each is this route's own local minimum, with the reactants or the products side by side, and their lowest form can lie well under it. Atoms keep their numbers in the clean stack, but for added ones and the site's own H, which follow those, and z runs across the layers. Each near atom is given in one periodic image, so a bond may cross the cell's edge. An IAO charge is an atom's charge in our DFT code's intrinsic atomic orbitals.", "bonds_in_HSE06": {"broken": ["Ge103–H194", "Cl195–H196"], "formed": ["Ge103–Cl195", "H194–H196"]}, "barrier_eV": {"HSE06": 2.51, "HISS": 2.69, "r²SCAN": 2.37, "r²SCAN+rVV10": 2.34, "RPBE": 2.43}, "reverse_barrier_eV": {"HSE06": 2.05, "HISS": 2.31, "r²SCAN": 2.01, "r²SCAN+rVV10": 2.01, "RPBE": 1.66}, "reaction_energy_eV": {"HSE06": 0.46, "HISS": 0.38, "r²SCAN": 0.37, "r²SCAN+rVV10": 0.33, "RPBE": 0.77}, "eV over the neutral passivated site alone and HCl in the gas": {"start": {"HSE06": 0.05, "HISS": -0.01, "r²SCAN": -0.16, "r²SCAN+rVV10": -0.43, "RPBE": 0.43}, "top": {"HSE06": 2.56, "HISS": 2.68, "r²SCAN": 2.22, "r²SCAN+rVV10": 1.92, "RPBE": 2.86}, "end": {"HSE06": 0.51, "HISS": 0.37, "r²SCAN": 0.21, "r²SCAN+rVV10": -0.09, "RPBE": 1.2}}, "eV over the neutral passivated site alone and H₂ in the gas": {"start": {"HSE06": -0.16, "HISS": -0.12, "r²SCAN": -0.14, "r²SCAN+rVV10": -0.21, "RPBE": -0.19}, "top": {"HSE06": 2.36, "HISS": 2.57, "r²SCAN": 2.23, "r²SCAN+rVV10": 2.13, "RPBE": 2.24}, "end": {"HSE06": 0.31, "HISS": 0.26, "r²SCAN": 0.23, "r²SCAN+rVV10": 0.12, "RPBE": 0.58}}, "reaction_energy_between_the_separated_parts_eV": {"HSE06": 0.21, "HISS": 0.11, "r²SCAN": -0.02, "r²SCAN+rVV10": -0.22, "RPBE": 0.62}, "agreement_of_the_functionals": {"spread_of_the_barrier": "0.35 eV, or 14% of HSE06's barrier", "all_give_the_reaction_energy_one_sign": true}, "paths": {"HSE06": {"distance_along_it_angstrom": [0.0, 3.03, 6.77, 10.08, 12.59, 14.43, 16.42], "uncorrected_energy_eV": [0.0, 0.43, 2.51, 0.57, 0.48, 0.55, 0.46], "lengths_angstrom": {"Ge103–H194": [1.52, 1.52, 1.76, 3.29, 4.6, 4.14, 4.81], "Ge103–Cl195": [5.65, 4.72, 2.54, 2.1, 2.09, 2.09, 2.09], "H194–H196": [3.75, 2.72, 0.93, 0.74, 0.74, 0.74, 0.74], "Cl195–H196": [1.29, 1.28, 1.66, 3.18, 3.57, 3.38, 3.63]}}, "r²SCAN": {"distance_along_it_angstrom": [0.0, 1.61, 4.44, 7.86, 10.45, 12.49, 15.16], "uncorrected_energy_eV": [0.0, 0.11, 0.52, 2.37, 0.53, 0.47, 0.37], "lengths_angstrom": {"Ge103–H194": [1.51, 1.51, 1.51, 1.76, 2.93, 3.46, 4.79], "Ge103–Cl195": [5.64, 5.58, 4.51, 2.53, 2.11, 2.1, 2.1], "H194–H196": [3.74, 3.37, 2.5, 0.94, 0.74, 0.74, 0.74], "Cl195–H196": [1.3, 1.28, 1.29, 1.65, 2.81, 3.23, 3.43]}}}, "hydrogen's_vibrations_in_r²SCAN": {"moving_atoms_with_all_others_held": ["H194", "H196"], "harmonic_modes_per_cm": {"start": [406, 435, 678, 711, 2187, 2692], "top": ["991i", 308, 956, 1017, 1363, 2021], "end": [129, 290, 362, 468, 531, 4387]}, "zero_point_energy_to_add_eV": {"barrier": {"H": -0.09, "D": -0.063}, "reverse_barrier": {"H": -0.031, "D": -0.022}, "reaction_energy": {"H": -0.058, "D": -0.041}}}, "rates": {"about": "Estimates as (kT/h) exp(−barrier/kT), with any zero-point term above, and with no entropy or tunnelling. They are for atoms that already lie as at that end, so the supply of a reactant isn't in them. A barrier under 0.15 eV has none, nor has a path with no top between its ends, or an end that is held or that lies over a dip. The isotope ratio is from the harmonic partition functions of the modes above. An error of 0.1 eV is a factor of 18 at 125 °C, and of 6 at 400 °C.", "forward at 125 °C": {"log10_per_second": {"HSE06": -17.7, "HISS": -20.0, "r²SCAN": -15.9, "r²SCAN+rVV10": -15.6, "RPBE": -16.7}, "spread_in_decades": 4.4, "rate_over_that_with_D_for_every_moving_H": 2.6}, "forward at 400 °C": {"log10_per_second": {"HSE06": -5.0, "HISS": -6.3, "r²SCAN": -3.9, "r²SCAN+rVV10": -3.7, "RPBE": -4.4}, "spread_in_decades": 2.6, "rate_over_that_with_D_for_every_moving_H": 2.0}, "reverse at 125 °C": {"log10_per_second": {"HSE06": -12.6, "HISS": -15.9, "r²SCAN": -12.1, "r²SCAN+rVV10": -12.1, "RPBE": -7.7}, "spread_in_decades": 8.2, "rate_over_that_with_D_for_every_moving_H": 2.5}, "reverse at 400 °C": {"log10_per_second": {"HSE06": -2.0, "HISS": -3.9, "r²SCAN": -1.7, "r²SCAN+rVV10": -1.7, "RPBE": 1.0}, "spread_in_decades": 4.9, "rate_over_that_with_D_for_every_moving_H": 2.2}}, "electrons_in_HSE06": {"gap of Ge, eV": 0.67, "start": {"iao_charges": {"H194": -0.09, "Cl195": -0.2, "H196": 0.24, "Ge103": 1.39}, "localised orbitals over the valence edge of Ge": [{"eV": -3.04, "spin": "both", "filling": 1.0, "largest_shares": {"Cl195": 0.37, "O136": 0.06}}]}, "top": {"iao_charges": {"H194": -0.06, "Cl195": -0.36, "H196": 0.17, "Ge103": 1.51}, "localised orbitals over the valence edge of Ge": [{"eV": -2.62, "spin": "both", "filling": 1.0, "largest_shares": {"Cl195": 0.22}}, {"eV": -2.48, "spin": "both", "filling": 1.0, "largest_shares": {"Cl195": 0.24, "H194": 0.08, "O177": 0.06, "H196": 0.04}}]}, "end": {"iao_charges": {"H194": 0.05, "Cl195": -0.23, "H196": -0.05, "Ge103": 1.5}}}, "ends_in_HSE06": {"start": [{"atom": "H194", "bonds_angstrom": {"Ge103": 1.516}}, {"atom": "Cl195", "bonds_angstrom": {"H196": 1.292}}, {"atom": "H196", "bonds_angstrom": {"Cl195": 1.292}}, {"atom": "Ge103", "bonds_angstrom": {"H194": 1.516, "O177": 1.732, "O152": 1.748, "O142": 1.774}, "bond_angles_degrees": [100.5, 105.2, 109.2, 113.6, 113.6, 113.7]}], "end": [{"atom": "H194", "bonds_angstrom": {"H196": 0.745}}, {"atom": "Cl195", "bonds_angstrom": {"Ge103": 2.091}}, {"atom": "H196", "bonds_angstrom": {"H194": 0.745}}, {"atom": "Ge103", "bonds_angstrom": {"O177": 1.721, "O152": 1.734, "O142": 1.752, "Cl195": 2.091}, "bond_angles_degrees": [107.6, 108.1, 108.2, 110.2, 110.3, 112.4]}]}, "near_atoms_in_HSE06_angstrom": {"start": {"H196": [-2.97, 1.66, -1.01], "H194": [0.1, -0.36, -0.23], "Cl195": [-3.67, 2.47, -0.29], "Ge103": [0.14, -1.63, -1.05], "O149": [0.95, 1.7, 0.89], "O160": [-0.79, 0.35, 2.64], "O142": [-1.45, -2.33, -1.37], "O177": [1.06, -2.9, -0.32], "O159": [-2.93, -0.69, 0.34], "Ge100": [-0.03, 1.91, 2.33], "O152": [0.71, -1.38, -2.69], "Ge108": [-2.82, -1.27, -1.3], "O176": [-1.25, 3.06, 1.82], "O157": [-2.44, 0.2, -2.19], "Ge130": [2.13, -3.21, 0.99], "Ge114": [1.87, -0.26, -3.29], "O143": [1.43, -2.74, 2.53], "Ge5": [-1.72, -0.34, 3.98], "O179": [3.76, -0.67, 2.61], "Ge112": [-2.82, 0.56, -3.85], "Ge6": [1.29, 2.66, 4.2], "Ge8": [0.85, -3.57, 3.99], "Ge14": [-0.32, -1.86, 5.32], "O184": [-3.9, 3.17, 2.85], "O155": [-3.52, 2.16, -3.78], "H106": [-5.37, 2.06, -1.77], "Ge1": [4.41, -0.05, 4.12], "O105": [5.31, 1.59, -2.29], "Ge9": [2.62, 1.05, 5.43], "O173": [-3.01, 5.3, 1.42], "Ge22": [1.15, -0.44, 6.75], "O136": [-4.77, 4.87, -2.03]}, "top, those over 0.1 Å from the start": {"H196": [0.0, 0.0, 0.0], "H194": [0.24, -0.77, 0.46], "Cl195": [-0.45, 0.89, -1.32], "O149": [1.06, 1.76, 1.12], "O142": [-1.46, -2.06, -1.5], "O177": [0.89, -2.9, -0.25], "Ge100": [-0.09, 1.95, 2.43], "O152": [1.12, -1.47, -2.54], "Ge108": [-2.93, -1.12, -1.29], "O157": [-3.11, 0.31, -2.23], "Ge114": [2.16, -0.31, -3.3], "Ge112": [-3.02, 0.64, -3.92], "Ge6": [1.24, 2.7, 4.28], "O155": [-3.78, 2.21, -3.87], "H106": [-5.17, 1.89, -2.01], "O105": [5.28, 2.19, -1.91], "O136": [-4.67, 4.84, -2.0]}, "end, those over 0.1 Å from the start": {"H196": [1.14, -0.23, 3.32], "H194": [1.76, -0.47, 2.98], "Cl195": [0.37, -0.21, -0.22], "Ge103": [0.25, -1.98, -1.32], "O149": [1.07, 1.89, 1.12], "O160": [-0.97, 0.54, 2.63], "O142": [-1.42, -2.46, -1.53], "O177": [1.12, -3.2, -0.48], "O159": [-2.87, -0.74, 0.26], "Ge100": [-0.1, 2.06, 2.4], "O152": [0.91, -1.67, -2.9], "Ge108": [-2.73, -1.29, -1.38], "O176": [-1.27, 3.19, 1.75], "O157": [-2.32, 0.13, -2.28], "Ge130": [2.13, -3.29, 0.93], "Ge114": [1.96, -0.36, -3.35], "O143": [1.33, -2.8, 2.4], "Ge5": [-1.8, -0.3, 3.94], "O179": [3.85, -0.81, 2.64], "Ge6": [1.24, 2.75, 4.26], "H106": [-5.52, 2.28, -1.83]}}, "other_routes_in_r²SCAN": ["Its top lies 0.04 eV over the given one's."], "run_times": ["r²SCAN relaxation in our DFT code (193 atoms): 119 s on 16 vCPUs (AMD EPYC).", "r²SCAN single point with a search for lower states in our DFT code, 5 runs (193 to 195 atoms): 159 to 578 s each on 16 vCPUs (AMD EPYC, Intel Xeon).", "sketches of the reaction's routes from a model of springs: 4 s on 2 vCPUs (AMD EPYC).", "searches for saddles and their ends with a learned potential, and not DFT (195 atoms): 20 s on one shared H100.", "r²SCAN single point in our DFT code, 2 runs (195 atoms): 65 to 89 s each on 16 vCPUs (AMD EPYC, AMD EPYC 9755).", "r²SCAN relaxation of a reaction's end in our DFT code, 5 runs (193 to 195 atoms): 91 to 458 s each on 16 vCPUs (AMD EPYC, Intel Xeon).", "r²SCAN elastic band in our DFT code, 2 runs (195 atoms): 1,186 to 2,609 s each on 32 vCPUs (AMD EPYC, Intel Xeon).", "HSE06 relaxation in our DFT code (193 atoms): 317 s on 32 vCPUs (AMD EPYC).", "HSE06 single point with a search for lower states in our DFT code (193 atoms): 48 s on one H200.", "HSE06 relaxation of a reaction's end in our DFT code, 2 runs (195 atoms): 288 to 296 s each on 32 vCPUs (AMD EPYC).", "HSE06 elastic band in our DFT code (195 atoms): 6,248 s on 32 vCPUs (AMD EPYC).", "HSE06 single point with a search for lower states in our DFT code, 4 runs (193 to 195 atoms): 44 to 46 s each on one H100.", "HSE06 relaxation of a reaction's end in our DFT code (193 atoms): 18 s on one H100.", "HISS single point with a search for lower states in our DFT code, 4 runs (193 to 195 atoms): 58 to 59 s each on one H100.", "HISS single point with a search for lower states in our DFT code (193 atoms): 60 s on one H200.", "RPBE single point with a search for lower states in our DFT code, 5 runs (193 to 195 atoms): 134 to 426 s each on 16 vCPUs (AMD EPYC, Intel Xeon).", "r²SCAN+rVV10 single point with a search for lower states in our DFT code, 5 runs (193 to 195 atoms): 178 to 353 s each on 16 vCPUs (AMD EPYC, Intel Xeon).", "r²SCAN displacements of hydrogen in our DFT code, 3 runs (195 atoms): 369 to 497 s each on 16 vCPUs (AMD EPYC)."]}